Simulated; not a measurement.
{"material": "PdGa on c-BN(001)", "family": "contacts to nitride semiconductors", "design": {"semiconductor": "c-BN", "face": "(001)", "contact": "PdGa"}, "name": "PdGa on c-BN(001)", "semiconductor": "c-BN", "semiconductor_face": "(001)", "contact": "PdGa", "contact_structure": "relaxed from COD 8103055", "contact_space_group": "P2_13", "spin": "none, so any magnetic order is left out", "terminating_element": null, "segregated_element": null, "method": "Periodic cells of alternating semiconductor and contact, each with two interfaces and its own orientation of the contact, which takes the strain. The learned potential PET-MAD chose each cell's endings and arrangement. Our DFT code then relaxed all but the semiconductor's middle in r²SCAN (PAW, 480 eV). A barrier joins r²SCAN's Fermi level to the bulk's HSE06 band edges through the electrostatic potential in that middle, with spin–orbit coupling in the valence edge. It and the interface energy are means of the cell's two interfaces. The interface energy is against the bulk semiconductor and the strained contact, whose strain energy is the learned potential's, at the chemical potentials given, which are in the middle of any range that is left free, and against the pure element for any added atoms. That with no reservoir has each cell at the potentials that favour it least, of those that the two crystals allow. A relaxation has settled once its forces are under 0.12 eV/Å and the next step promises under 0.03 eV, or once they are under 0.35 eV/Å and two steps have gained under 0.03 eV.", "check_against_measurements": {"summary": "This method failed its comparison with measurements on such contacts. Against published electron barriers of 13 contacts on GaN and AlN, it was 1.16 eV off (root mean square), though studies of n-type and p-type layers differ by more than that among themselves. Within one study, the difference between two contacts was 1.00 eV off, which is worse than the 0.42 eV of predicting none. AlGaN₂, BN, most compounds and interface energies are unchecked. That comparison came before the search was made to favour stoichiometric faces, and a rerun of most of its cases was still worse than predicting none. The calculated gaps of GaN and AlN are 3.15 and 5.61 eV, against a measured 3.43 (Liu et al., MRS Proceedings) and 6.02 (Physical Review B 82, 075208, 2010). So these values are this method's, and aren't known to be a real contact's.", "properties": {}}, "notes": ["with one cell, the barrier is that of the arrangement found, and another search could give a different one", "every interface is clean and at 0 K; the search lets the outer 3 to 4 Å of each crystal mix, which for a reactive metal can take up most or all of the contact, as that may be only 11 Å thick", "the search is short and can miss the lowest arrangement, and the barriers have no image lowering or band bending", "the k-mesh is shifted to leave out the zone's centre, so states at a band's very edge aren't sampled; a negative barrier means that the Fermi level lies in the band, and its size is rough", "VASP supplied the band edges' small steps from the k-mesh to the true extrema, and the spin–orbit shift", "in choosing the cells, any more or less N than a stoichiometric face has was priced at whichever end of the semiconductor's range of chemical potentials favours it least"], "electron_barrier_eV": 3.75, "hole_barrier_eV": 2.03, "hse06_band_gap_eV": 5.78, "interface_energy_J_per_m2": 4.67, "interface_energy_with_no_reservoir_J_per_m2": 4.67, "values_are": "means over the cells", "cells_without_a_result": 0, "barrier_standard_error_eV": 0.51, "barrier_standard_error_is": "from the difference between a cell's two interfaces", "chemical_potentials_against_the_elements_eV": {"B": -1.32, "N": -1.32, "Pd": -0.66, "Ga": -0.66}, "cells": [{"contact_face": "(100)", "contact_strains_percent": [4.2, 4.2], "area_angstrom2": 26.1, "formula": "B42Ga14N42Pd14", "electron_barrier_eV": 3.75, "hole_barrier_eV": 2.03, "interface_energy_J_per_m2": 4.67, "rough_electron_barriers_at_the_semiconductors_upper_and_lower_faces_from_the_field_in_its_middle_eV": [4.26, 3.24], "k_mesh": [6, 6, 1], "largest_force_eV_per_angstrom": 0.282, "relaxation_settled": true, "thickest_mixed_layer_angstrom": 0.0, "contact_atoms": 28, "contact_atoms_over_3.6_angstrom_from_the_semiconductors": 20, "structure_from_the_learned_potential": {"lattice_angstrom": [[5.11, 0.0, 0.0], [0.0, 5.11, 0.0], [1.275, 0.477, 35.828]], "species": ["Pd", "Ga", "Pd", "Ga", "Ga", "Pd", "N", "N", "B", "B", "B", "B", "N", "N", "N", "N", "B", "B", "B", "B", "N", "N", "N", "N", "B", "B", "B", "B", "N", "N", "N", "N", "B", "B", "B", "B", "N", "N", "N", "N", "B", "B", "B", "B", "N", "N", "N", "N", "B", "B", "B", "B", "N", "N", "N", "N", "B", "B", "B", "B", "N", "N", "N", "N", "B", "B", "B", "B", "N", "N", "N", "N", "B", "B", "B", "B", "N", "N", "N", "N", "B", "B", "B", "B", "N", "N", "N", "N", "B", "B", "Ga", "Pd", "Pd", "Ga", "Pd", "Ga", "Ga", "Pd", "Pd", "Ga", "Ga", "Pd", "Pd", "Ga", "Ga", "Pd", "Pd", "Ga", "Ga", "Pd", "Pd", "Ga"], "cartesian_positions_angstrom": [[1.594, 3.239, -13.35], [3.199, 1.278, -13.331], [4.988, 0.086, -11.72], [2.446, 4.572, -11.544], [0.099, 2.502, -11.327], [2.605, 1.778, -10.865], [5.105, 3.812, -9.916], [2.56, 3.735, -9.865], [1.274, 3.823, -9.094], [3.84, 3.815, -9.093], [1.647, 1.287, -8.845], [3.462, 1.283, -8.842], [1.275, 0.009, -8.152], [3.834, 0.0, -8.151], [1.263, 2.543, -8.121], [3.85, 2.538, -8.119], [0.0, 0.013, -7.242], [0.0, 2.536, -7.22], [2.557, 5.099, -7.199], [2.56, 2.564, -7.189], [-0.004, 3.832, -6.336], [5.112, 1.272, -6.316], [2.554, 1.276, -6.305], [2.555, 3.833, -6.312], [1.267, 3.834, -5.413], [1.275, 1.277, -5.403], [3.841, 3.834, -5.411], [3.838, 1.272, -5.404], [1.276, 2.557, -4.514], [3.837, 2.555, -4.517], [1.276, -0.001, -4.509], [3.835, -0.004, -4.511], [2.557, 2.557, -3.61], [2.557, -0.001, -3.609], [5.112, 2.558, -3.608], [5.11, -0.002, -3.608], [2.555, 3.832, -2.71], [2.555, 1.278, -2.71], [5.11, 3.832, -2.71], [5.11, 1.278, -2.71], [3.832, 1.278, -1.807], [3.832, 3.832, -1.807], [1.278, 1.278, -1.807], [1.278, 3.832, -1.807], [3.832, 2.555, -0.903], [3.832, 5.11, -0.903], [1.278, 2.555, -0.903], [1.278, 5.11, -0.903], [0.0, 0.0, 0.0], [0.0, 2.555, 0.0], [2.555, 0.0, 0.0], [2.555, 2.555, 0.0], [0.0, 1.278, 0.903], [0.0, 3.832, 0.903], [2.555, 1.278, 0.903], [2.555, 3.832, 0.903], [1.278, 3.832, 1.807], [1.278, 1.278, 1.807], [3.832, 3.832, 1.807], [3.832, 1.278, 1.807], [1.278, 5.11, 2.71], [1.278, 2.555, 2.71], [3.832, 5.11, 2.71], [3.832, 2.555, 2.71], [2.554, 2.55, 3.605], [2.554, -0.001, 3.607], [0.003, 2.551, 3.61], [0.003, -0.001, 3.607], [2.55, 1.273, 4.507], [0.005, 1.272, 4.509], [2.551, 3.831, 4.502], [0.0, 3.833, 4.506], [3.833, 1.269, 5.401], [3.83, 3.828, 5.398], [1.278, 1.268, 5.413], [1.278, 3.833, 5.407], [3.83, 2.548, 6.289], [3.83, 5.103, 6.289], [1.275, 2.551, 6.309], [1.276, -0.005, 6.317], [0.011, 2.556, 7.214], [2.54, 2.559, 7.216], [0.001, 5.089, 7.221], [2.551, 5.097, 7.227], [2.614, 3.83, 8.095], [5.066, 3.827, 8.09], [5.044, 1.26, 8.088], [2.604, 1.274, 8.102], [3.845, 3.686, 8.83], [3.831, 1.38, 8.881], [1.236, 1.291, 9.534], [1.357, 3.84, 9.996], [3.946, 2.579, 10.654], [3.504, -0.001, 10.8], [1.494, 1.306, 12.007], [0.626, 3.858, 12.312], [4.063, 1.451, 13.082], [3.172, 3.971, 13.133], [0.63, 5.072, 14.496], [1.604, 2.407, 14.503], [3.255, 5.028, 15.433], [4.226, 2.504, 15.467], [1.659, 1.424, 16.849], [0.692, 4.004, 16.886], [4.131, 1.448, 17.773], [3.15, 3.976, 17.814], [0.574, 5.05, 19.198], [1.576, 2.492, 19.268], [3.25, 4.989, 20.147], [4.218, 2.522, 20.138], [1.746, 1.338, 21.472], [0.474, 4.216, 21.753]]}, "structure_relaxed_in_r2scan": {"lattice_angstrom": [[5.11, 0.0, 0.0], [0.0, 5.11, 0.0], [1.133, 0.5, 35.879]], "species": ["Pd", "Ga", "Pd", "Ga", "Ga", "Pd", "N", "N", "B", "B", "B", "B", "N", "N", "N", "N", "B", "B", "B", "B", "N", "N", "N", "N", "B", "B", "B", "B", "N", "N", "N", "N", "B", "B", "B", "B", "N", "N", "N", "N", "B", "B", "B", "B", "N", "N", "N", "N", "B", "B", "B", "B", "N", "N", "N", "N", "B", "B", "B", "B", "N", "N", "N", "N", "B", "B", "B", "B", "N", "N", "N", "N", "B", "B", "B", "B", "N", "N", "N", "N", "B", "B", "B", "B", "N", "N", "N", "N", "B", "B", "Ga", "Pd", "Pd", "Ga", "Pd", "Ga", "Ga", "Pd", "Pd", "Ga", "Ga", "Pd", "Pd", "Ga", "Ga", "Pd", "Pd", "Ga", "Ga", "Pd", "Pd", "Ga"], "cartesian_positions_angstrom": [[1.601, 3.249, -13.356], [3.213, 1.253, -13.336], [4.956, 0.039, -11.726], [2.426, 4.59, -11.541], [0.124, 2.444, -11.268], [2.635, 1.774, -10.878], [5.112, 3.815, -9.932], [2.553, 3.746, -9.884], [1.273, 3.825, -9.1], [3.838, 3.816, -9.116], [1.641, 1.293, -8.838], [3.468, 1.287, -8.859], [1.266, 0.018, -8.144], [3.832, 0.005, -8.154], [1.268, 2.552, -8.108], [3.842, 2.545, -8.12], [-0.007, 0.008, -7.247], [-0.004, 2.539, -7.23], [2.552, 5.098, -7.214], [2.561, 2.575, -7.196], [-0.005, 3.832, -6.33], [5.108, 1.268, -6.317], [2.557, 1.279, -6.308], [2.553, 3.84, -6.318], [1.267, 3.83, -5.42], [1.274, 1.271, -5.413], [3.836, 3.842, -5.418], [3.836, 1.28, -5.409], [1.273, 2.551, -4.514], [3.833, 2.564, -4.512], [1.272, -0.006, -4.514], [3.83, 0.004, -4.507], [2.552, 2.556, -3.612], [2.549, -0.0, -3.61], [5.109, 2.556, -3.61], [5.109, -0.001, -3.609], [2.555, 3.832, -2.71], [2.555, 1.278, -2.71], [5.11, 3.832, -2.71], [5.11, 1.278, -2.71], [3.832, 1.278, -1.807], [3.832, 3.832, -1.807], [1.278, 1.278, -1.807], [1.278, 3.832, -1.807], [3.832, 2.555, -0.903], [3.832, 5.11, -0.903], [1.278, 2.555, -0.903], [1.278, 5.11, -0.903], [0.0, 0.0, 0.0], [0.0, 2.555, 0.0], [2.555, 0.0, 0.0], [2.555, 2.555, 0.0], [0.0, 1.278, 0.903], [0.0, 3.832, 0.903], [2.555, 1.278, 0.903], [2.555, 3.832, 0.903], [1.278, 3.832, 1.807], [1.278, 1.278, 1.807], [3.832, 3.832, 1.807], [3.832, 1.278, 1.807], [1.278, 5.11, 2.71], [1.278, 2.555, 2.71], [3.832, 5.11, 2.71], [3.832, 2.555, 2.71], [2.554, 2.554, 3.615], [2.555, -0.0, 3.615], [0.002, 2.555, 3.616], [0.001, -0.002, 3.616], [2.556, 1.276, 4.511], [0.009, 1.276, 4.509], [2.556, 3.83, 4.512], [0.01, 3.829, 4.514], [3.839, 1.271, 5.406], [3.838, 3.825, 5.413], [1.282, 1.265, 5.419], [1.284, 3.825, 5.426], [3.838, 2.545, 6.301], [3.836, 5.103, 6.295], [1.282, 2.541, 6.326], [1.281, -0.008, 6.328], [0.014, 2.55, 7.229], [2.551, 2.547, 7.226], [0.002, 5.097, 7.227], [2.562, 5.096, 7.228], [2.629, 3.826, 8.106], [5.071, 3.832, 8.119], [5.06, 1.259, 8.105], [2.613, 1.265, 8.102], [3.851, 3.723, 8.885], [3.837, 1.346, 8.918], [1.256, 1.3, 9.523], [1.357, 3.827, 9.96], [3.98, 2.598, 10.75], [3.496, 0.027, 10.785], [1.499, 1.317, 12.003], [0.562, 3.911, 12.315], [4.006, 1.513, 13.124], [3.062, 4.023, 13.125], [0.543, 5.141, 14.504], [1.565, 2.437, 14.536], [3.208, 5.035, 15.451], [4.228, 2.581, 15.497], [1.689, 1.433, 16.874], [0.673, 4.058, 16.923], [4.132, 1.53, 17.806], [3.105, 3.973, 17.867], [0.509, 5.116, 19.214], [1.57, 2.491, 19.318], [3.193, 5.011, 20.163], [4.25, 2.603, 20.235], [1.732, 1.337, 21.53], [0.388, 4.285, 21.77]]}}], "run_times": ["structure search with the learned potential PET-MAD (112 atoms): 527 s on 16 vCPUs (Intel Xeon).", "r²SCAN relaxation in our DFT code (112 atoms): 237 s on 16 vCPUs (AMD EPYC).", "r²SCAN single point in our DFT code (112 atoms): 352 s on 16 vCPUs (Intel Xeon)."]}